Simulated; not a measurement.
{"material": "amorphous SiO₂/largely crystalline HfO₂ with an oxide layer of 50% Ba and 50% La", "family": "dipole layers between amorphous silica and largely crystalline hafnia", "design": {"dopant": "Ba", "codopant": "La", "share": 50}, "added_cations_1e14_per_cm2": {"Ba": 3.63, "La": 3.63}, "method": "Learned potentials made this structure. NEP89 quenched the two films, and PET-MAD relaxed them, and then, with every mass set to 25 u, melted the middle of the stack at 5000 K, held it at 3200 K for 4.5 ps, cooled it to 1400 K in 9 ps and then to 100 K, and relaxed it. r²SCAN at 500 eV (PAW, Γ point, dipole correction) then relaxed it for up to 12 steps, towards 0.12 eV/Å. Atoms tagged 0 stayed where the potentials put them, and those tagged 2 moved as one body. The undoped stacks' and crystalline oxides' values were calculated beforehand in the DFT code, with the same PAW files. A threshold shift is the vacuum step of a blank, which is the same stack with a layer of HfO₂, less this stack's.", "check_against_measurements": "This method missed its check: for six elements, differences between mean shifts were 0.32 V off, where 0.25 was allowed and predicting no change gives 0.44. That supports a large change's direction, and not its size. The other quantities are unchecked. No measured shift was compared for Ba.", "limits": "There is no silicon channel, gate metal or fixed charge, and the layer was put at the interface by hand. The potentials have no explicit long-range electrostatics. PET-MAD's energies favour large dipoles more than r²SCAN's do, so it probably exaggerates differences between layers. The slab's free faces can set its gap. The melt's height is fixed by an assumed volume for each oxide, which the added thickness mostly repeats.", "note": "This is one small glass. Its step scatters from glass to glass by 0.6 to 1.2 V, depending on the layer, so only the mean of many is a prediction. A state's shares are as the DFT code divides it among the atoms, and another division would give other shares.", "zero_of_the_shifts": "The blank only adds HfO₂ to HfO₂, which should shift nothing, yet its vacuum step lies 0.26 ± 0.05 V from that of the stack with no layer, for an unknown cause. So the zero of these shifts is unsure by about that much, and those from the blank were mostly more negative than the measured ones.", "threshold_shift_of_all_cells_V": {"mean": -1.017, "standard_error": 0.071, "cells": 128, "mean_from_the_stack_with_no_layer": -0.752}, "r2SCAN": {"vacuum_step_hafnia_less_silica_eV": -0.625, "slab_gap_eV": 3.597, "highest_filled_state_shares": {"O": 0.91, "Si": 0.05, "Hf": 0.0, "La": 0.0, "Ba": 0.03}, "lowest_empty_state_shares": {"O": 0.44, "Si": 0.0, "Hf": 0.55, "La": 0.0, "Ba": 0.0}, "threshold_shift_V": -0.741, "largest_force_left_eV_per_angstrom": 0.256, "dopants": {"Ba": {"effective_coordination_number": 5.71, "oxygen_bond_angstrom": 2.72, "share_of_its_oxygens_on_Si": 0.48, "share_of_its_oxygens_on_Hf": 0.52}, "La": {"effective_coordination_number": 4.8, "oxygen_bond_angstrom": 2.399, "share_of_its_oxygens_on_Si": 0.56, "share_of_its_oxygens_on_Hf": 0.44}}, "Si_O_Si_bridges": 42, "oxygens_on_one_Si": 12, "O_O_bonds": 0}, "structure_from_the_learned_potentials": {"cell_angstrom": [10.5, 10.5, 30.0], "elements": "O O O O O Si Si O Si Si Si Si O O O O O O Si O O O Si O Si Si O Si Si O O O O O O Si O O O O Si O O O O Si Si Si O O O Si Si Si O O O O O O O Si O O O Si O O Si Si O O Hf O O O Hf Hf O O O O Hf O O Hf O O Hf O Hf O O O Hf O O O O O Hf Hf O O O O O O O Hf O O O O O O O Hf Hf Hf Hf O O O O O Hf O O Hf Hf O O Hf Hf O O Hf Hf O Hf Hf O O O La La O La La Ba O O O Ba O O O O Ba Ba O", "tags": "000111011101001011000011101100111010001100010100101011000010011110001111122112112121112111222211122221122222211211121122211122222212112112111221111111111111111111", "positions_angstrom": [[0.65, 7.372, 8.819], [7.923, 1.244, 9.048], [8.606, 9.774, 6.035], [1.764, 5.501, 13.819], [2.999, 10.246, 11.022], [7.791, 6.722, 10.23], [7.054, 9.508, 6.478], [6.574, 7.035, 11.215], [7.992, 2.84, 9.39], [5.408, 6.263, 12.08], [3.577, 5.791, 7.41], [3.502, 10.032, 12.602], [9.646, 9.429, 8.343], [1.666, 3.479, 5.483], [8.932, 7.877, 10.34], [0.365, 2.667, 7.581], [1.58, 2.993, 13.545], [2.368, 4.342, 11.307], [6.63, 6.561, 7.213], [2.725, 1.775, 7.105], [2.504, 6.864, 6.811], [7.392, 6.573, 8.658], [1.476, 1.386, 13.276], [1.005, 1.203, 11.691], [6.512, 3.322, 12.897], [6.426, 0.661, 8.785], [5.696, 0.504, 10.214], [9.103, 4.102, 11.474], [10.016, 9.482, 6.775], [9.395, 3.806, 5.71], [9.343, 3.033, 10.291], [8.516, 5.416, 10.795], [7.603, 0.501, 12.372], [0.58, 0.2, 6.592], [6.6, 2.807, 14.411], [1.262, 1.297, 7.594], [8.175, 3.65, 8.023], [7.003, 2.709, 5.784], [6.645, 3.346, 10.049], [1.763, 6.846, 11.091], [0.353, 3.848, 6.434], [1.536, 0.612, 9.023], [5.041, 6.431, 7.502], [5.572, 2.162, 12.17], [3.737, 4.37, 6.664], [1.44, 6.843, 17.288], [5.783, 1.675, 6.093], [3.136, 2.977, 6.099], [8.129, 3.394, 12.568], [4.432, 2.27, 5.366], [2.732, 8.85, 13.292], [7.929, 3.869, 6.437], [2.765, 5.795, 10.512], [1.488, 0.119, 10.579], [6.676, 9.743, 8.051], [6.801, 7.912, 6.308], [5.627, 1.62, 7.728], [6.175, 0.134, 5.651], [1.248, 7.168, 18.896], [0.434, 5.36, 7.051], [0.163, 8.031, 6.358], [10.18, 8.468, 9.533], [0.49, 9.34, 10.647], [5.87, 4.742, 12.562], [0.921, 8.108, 16.431], [0.928, 6.899, 7.264], [2.892, 5.455, 8.841], [7.207, 5.324, 6.326], [6.125, 0.621, 11.847], [1.468, 4.395, 12.71], [4.335, 5.938, 10.865], [10.427, 4.54, 12.249], [1.433, 5.83, 20.431], [1.507, 0.15, 22.621], [10.252, 8.256, 24.631], [7.363, 6.671, 20.816], [8.505, 4.852, 20.495], [3.254, 1.567, 23.104], [10.194, 9.247, 20.34], [0.13, 4.227, 20.56], [6.756, 0.197, 24.576], [1.641, 0.465, 19.595], [10.252, 6.815, 23.108], [8.783, 5.886, 18.78], [10.144, 6.696, 21.038], [6.869, 2.316, 19.01], [5.003, 7.93, 22.817], [8.375, 0.827, 18.601], [1.28, 2.564, 20.189], [4.771, 2.682, 19.096], [5.004, 9.403, 24.206], [8.515, 5.402, 22.622], [3.254, 0.198, 24.577], [8.501, 7.928, 22.82], [3.764, 0.794, 19.023], [2.834, 7.191, 21.038], [3.592, 9.514, 19.99], [6.75, 8.256, 24.634], [5.003, 2.681, 22.814], [6.755, 5.446, 24.576], [5.004, 4.153, 24.205], [8.867, 7.718, 19.698], [9.738, 2.957, 16.06], [10.257, 5.447, 24.581], [3.254, 5.448, 24.579], [3.255, 8.258, 24.632], [8.515, 0.15, 22.622], [1.506, 5.4, 22.622], [10.256, 0.196, 24.579], [9.374, 7.23, 16.163], [10.196, 1.531, 21.018], [8.504, 2.679, 22.819], [2.808, 6.082, 16.989], [6.523, 4.055, 20.422], [8.895, 8.504, 17.68], [1.503, 7.928, 22.821], [6.894, 3.193, 17.173], [1.748, 9.314, 20.744], [3.252, 6.818, 23.106], [6.751, 6.817, 23.108], [1.504, 9.403, 24.207], [1.409, 2.836, 18.31], [8.047, 5.74, 16.061], [3.032, 0.907, 13.403], [5.009, 0.154, 22.621], [10.256, 3.006, 24.628], [8.504, 9.402, 24.206], [6.752, 3.007, 24.63], [1.507, 2.678, 22.817], [1.506, 4.152, 24.206], [8.643, 0.257, 20.488], [3.256, 3.006, 24.631], [9.497, 7.911, 14.398], [4.591, 3.59, 20.827], [6.753, 1.569, 23.106], [7.479, 9.162, 19.842], [5.972, 8.19, 17.372], [8.507, 4.152, 24.206], [8.668, 4.17, 17.158], [6.991, 1.426, 20.938], [7.139, 9.713, 17.603], [10.255, 1.565, 23.105], [5.005, 5.403, 22.62], [8.63, 3.372, 19.095], [3.938, 3.607, 15.787], [1.803, 3.924, 16.143], [8.579, 1.321, 14.359], [3.248, 1.939, 20.981], [0.913, 7.63, 13.139], [5.106, 1.794, 15.955], [4.29, 2.958, 9.986], [7.313, 0.197, 15.883], [4.934, 7.006, 13.362], [0.448, 0.721, 14.29], [0.596, 0.288, 17.112], [2.92, 4.472, 20.298], [5.112, 10.08, 12.576], [0.215, 5.738, 16.839], [5.733, 0.559, 18.307], [5.23, 6.103, 15.634], [5.123, 7.495, 19.656], [3.19, 0.8, 17.193]]}, "structure_after_r2SCAN": {"cell_angstrom": [10.5, 10.5, 30.0], "elements": "O O O O O Si Si O Si Si Si Si O O O O O O Si O O O Si O Si Si O Si Si O O O O O O Si O O O O Si O O O O Si Si Si O O O Si Si Si O O O O O O O Si O O O Si O O Si Si O O Hf O O O Hf Hf O O O O Hf O O Hf O O Hf O Hf O O O Hf O O O O O Hf Hf O O O O O O O Hf O O O O O O O Hf Hf Hf Hf O O O O O Hf O O Hf Hf O O Hf Hf O O Hf Hf O Hf Hf O O O La La O La La Ba O O O Ba O O O O Ba Ba O", "tags": "000111011101001011000011101100111010001100010100101011000010011110001111122112112121112111222211122221122222211211121122211122222212112112111221111111111111111111", "positions_angstrom": [[0.65, 7.372, 8.819], [7.923, 1.244, 9.048], [8.606, 9.774, 6.035], [1.778, 5.503, 13.807], [2.982, 10.206, 11.052], [7.765, 6.766, 10.224], [7.054, 9.508, 6.478], [6.542, 7.123, 11.188], [7.994, 2.841, 9.391], [5.39, 6.29, 12.006], [3.577, 5.791, 7.41], [3.5, 10.143, 12.635], [9.646, 9.429, 8.343], [1.666, 3.479, 5.483], [8.93, 7.884, 10.331], [0.365, 2.667, 7.581], [1.368, 3.031, 13.473], [2.358, 4.366, 11.298], [6.63, 6.561, 7.213], [2.725, 1.775, 7.105], [2.504, 6.864, 6.811], [7.392, 6.573, 8.658], [1.416, 1.437, 13.176], [0.998, 1.255, 11.588], [6.53, 3.38, 12.831], [6.426, 0.661, 8.785], [5.628, 0.523, 10.176], [9.102, 4.166, 11.436], [10.016, 9.482, 6.775], [9.395, 3.806, 5.71], [9.351, 3.073, 10.275], [8.42, 5.422, 10.757], [7.593, 0.578, 12.178], [0.58, 0.2, 6.592], [6.572, 2.778, 14.309], [1.262, 1.297, 7.594], [8.175, 3.65, 8.023], [7.003, 2.709, 5.784], [6.637, 3.332, 10.033], [1.94, 6.931, 11.106], [0.353, 3.848, 6.434], [1.536, 0.612, 9.023], [5.041, 6.431, 7.502], [5.546, 2.261, 12.082], [3.737, 4.37, 6.664], [1.332, 6.821, 17.127], [5.783, 1.675, 6.093], [3.136, 2.977, 6.099], [8.155, 3.437, 12.537], [4.432, 2.27, 5.366], [2.767, 9.076, 13.51], [7.929, 3.869, 6.437], [2.825, 5.798, 10.507], [1.492, 0.106, 10.564], [6.676, 9.743, 8.051], [6.801, 7.912, 6.308], [5.627, 1.62, 7.728], [6.175, 0.134, 5.651], [1.026, 7.284, 18.714], [0.434, 5.36, 7.051], [0.163, 8.031, 6.358], [10.181, 8.471, 9.535], [0.496, 9.335, 10.646], [5.952, 4.857, 12.631], [0.891, 8.002, 16.125], [0.928, 6.899, 7.264], [2.892, 5.455, 8.841], [7.207, 5.324, 6.326], [6.086, 0.711, 11.78], [1.424, 4.451, 12.668], [4.426, 5.78, 10.764], [10.42, 4.718, 12.148], [1.186, 5.58, 20.102], [1.237, -0.081, 22.27], [9.981, 8.024, 24.28], [7.098, 6.455, 20.474], [8.252, 4.634, 20.176], [2.984, 1.335, 22.754], [9.86, 9.04, 20.036], [-0.106, 3.999, 20.234], [6.486, -0.034, 24.225], [1.388, 0.2, 19.239], [9.982, 6.584, 22.757], [8.522, 5.67, 18.447], [9.883, 6.456, 20.675], [6.609, 2.105, 18.694], [4.733, 7.698, 22.467], [8.109, 0.636, 18.279], [1.032, 2.304, 19.924], [4.514, 2.454, 18.772], [4.734, 9.172, 23.855], [8.245, 5.17, 22.271], [2.984, -0.034, 24.227], [8.23, 7.696, 22.469], [3.493, 0.58, 18.655], [2.607, 6.912, 20.705], [3.341, 9.23, 19.512], [6.48, 8.024, 24.283], [4.733, 2.45, 22.463], [6.485, 5.215, 24.226], [4.734, 3.921, 23.854], [8.574, 7.516, 19.375], [9.549, 2.85, 15.872], [9.986, 5.215, 24.23], [2.984, 5.216, 24.228], [2.984, 8.026, 24.281], [8.245, -0.082, 22.271], [1.236, 5.168, 22.271], [9.986, -0.036, 24.228], [9.256, 7.048, 15.89], [9.913, 1.31, 20.671], [8.234, 2.447, 22.468], [2.712, 6.031, 17.066], [6.263, 3.853, 20.093], [8.701, 8.326, 17.354], [1.233, 7.697, 22.47], [6.599, 3.088, 16.919], [1.486, 8.925, 20.212], [2.982, 6.586, 22.756], [6.481, 6.586, 22.757], [1.234, 9.171, 23.856], [1.206, 2.601, 18.055], [7.916, 5.605, 15.745], [3.016, 1.101, 13.288], [4.738, -0.077, 22.27], [9.986, 2.774, 24.278], [8.234, 9.17, 23.856], [6.482, 2.776, 24.28], [1.236, 2.447, 22.466], [1.236, 3.92, 23.855], [8.368, 0.032, 20.157], [2.986, 2.775, 24.28], [9.464, 7.729, 14.14], [4.348, 3.357, 20.5], [6.483, 1.337, 22.755], [7.187, 8.956, 19.471], [5.784, 7.97, 17.02], [8.237, 3.92, 23.855], [8.364, 4.018, 16.9], [6.699, 1.211, 20.605], [6.906, 9.519, 17.27], [9.985, 1.334, 22.754], [4.735, 5.171, 22.269], [8.38, 3.155, 18.801], [3.754, 3.499, 15.55], [1.656, 3.804, 16.06], [8.509, 1.27, 14.227], [2.998, 1.688, 20.638], [1.066, 7.696, 13.198], [4.875, 1.632, 15.612], [4.249, 2.98, 9.902], [7.154, 0.04, 15.581], [4.712, 7.049, 13.18], [0.417, 0.67, 14.14], [0.338, 0.147, 16.83], [2.66, 4.228, 20.0], [5.107, 10.222, 12.62], [0.145, 5.691, 16.731], [5.469, 0.366, 17.906], [5.068, 5.931, 15.38], [4.854, 7.2, 19.25], [2.934, 0.69, 16.825]]}, "run_times": ["melt and quench of 2 cells with the learned potential PET-MAD, 64 runs (162 atoms): 1,986 to 5,332 s each on 4 vCPUs (AMD EPYC, Intel Xeon).", "r²SCAN relaxation, 128 runs (162 atoms): 138 to 1,000 s each on 16 vCPUs (AMD EPYC, Intel Xeon).", "HSE06 single point, 4 runs (162 atoms): 457 to 751 s each on 16 vCPUs (AMD EPYC)."]}